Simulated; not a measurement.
{"formula": "Li2PdBr5", "space_group": "Cmcm", "property": "Bader charges", "method": {"name": "r²SCAN+rVV10, with Bader's analysis of the density", "program": "our DFT code", "known_error": "In our tests on over 100 crystals, our DFT code's and VASP's mean charges of an element differed by 0.01 e in the median, and by about 0.3 e at most, in perchlorates, where our DFT code's match a calculation with all the electrons."}, "notes": ["Sites are numbered by element in the order of the structure's list, and are given only where an element's atoms differ by 0.05 e or more.", "A Bader charge is not an oxidation state: in a salt it's usually smaller, and in an alloy it also counts how the atoms share the space.", "Our own script averages the atoms' charges, and gives any maximum of the density on a bond between two like atoms of a non-metal or metalloid to those atoms.", "Electrons between the atoms, as in an electride, count as an atom's unless the density has a maximum there."], "caution": "The crystal's structure or ground state is in some doubt; see the notes after the results.", "values": {"mean_charges_e": {"Li": 0.91, "Pd": 0.62, "Br": -0.49}, "charges_of_unlike_sites_e": {"Br1": -0.48, "Br2": -0.42, "Br3": -0.55}, "mean_basin_volumes_Å3": {"Li": 3.9, "Pd": 15.2, "Br": 35.7}}, "structure": {"cell": {"a": 5.335, "b": 12.808, "c": 12.005}, "sites": [["Li", "8f", 0, 0.178, 0.0644], ["Pd", "4c", 0, 0.7994, 0.25], ["Br", "4c", 0, 0.2915, 0.25], ["Br", "8f", 0, 0.0614, 0.6104], ["Br", "8f", 0, 0.3334, 0.5958]], "relaxed_in": "r²SCAN+rVV10", "starting_structure": "a calculated one from the Alexandria database"}, "ground_state": {"method": "r²SCAN+rVV10", "program": "our DFT code", "energy_above_hull_meV_per_atom": 34, "magnetic_order": "none"}, "notes_on_the_results": {"notes": ["The remaining notes are on the crystal's structure and ground state.", "In our runs, under 1% of the halogen-rich crystals that began from a measured structure were metals without moments. So the real crystal may distort, split its valences or take moments, and have a gap, though HSE06 seldom opened one in such a metal's own structure."]}, "run_times": {"this_property": ["Our DFT code, r²SCAN+rVV10 single point with Bader charges (16 atoms, 240 k-points): 15 s on 16 vCPUs (Intel Xeon)."]}}